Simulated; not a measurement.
{"formula": "U3Co3Sb4", "space_group": "I-43d", "property": "plasma frequency and Fermi velocity", "method": {"name": "r²SCAN", "program": "The DFT code and BoltzTraP2 26.3.1", "known_error": "In our tests on 28 metals, its plasma frequencies missed the measured ones by 13% in the median and were mostly too high, most of all in the magnets Fe and FeSn, at 1.7 and 2.6 times the measured."}, "notes": ["BoltzTraP2 interpolated the bands from 946 irreducible k-points. The sums over the Fermi surface are at 300 K, without spin–orbit coupling. The plasma frequency is Drude's, unscreened. All electrons are taken to have one mean free path λ, which isn't calculated. Correlations that make electrons heavier are left out.", "In reality an actinide's 5f bands are much changed by spin–orbit coupling and by correlation, which are left out, so these figures are only a rough guide wherever those bands reach the Fermi level.", "These are the figures of the magnetic order that is given, and can change much with that order.", "The remaining notes are on the crystal's structure and ground state.", "A partly filled 5f shell has several states in r²SCAN, and a calculation can end in one that is up to 0.1 eV per atom above the lowest, with another gap and another ranking of the magnetic orders. In our tests, r²SCAN's volumes for metals with moments on uranium ran from 4% too small to 7% too large.", "DFT can miss strong correlation in the 5f bands of uranium, so the real states at the Fermi level may be quite different.", "r²SCAN can give a metal moments that are too large, or that the real one lacks, and can choose the wrong order."], "caution": "The crystal's structure or ground state is in some doubt; see the notes after the results.", "structure": {"cell": {"a": 9.381}, "sites": [["U", "12a", 0.375, 0, 0.25], ["Co", "12b", 0.875, 0, 0.25], ["Sb", "16c", 0.0807, 0.0807, 0.0807]], "relaxed_in": "r²SCAN", "starting_structure": "a calculated one from the Materials Project"}, "values": {"plasma_frequency_eV": 0.38, "rms_fermi_velocity_1e5_m_per_s": 0.73, "resistivity_times_mean_free_path_1e-16_ohm_m2": 276, "spin_polarisation_of_current_percent": 100}, "ground_state": {"method": "r²SCAN", "program": "dft", "energy_above_hull_meV_per_atom": 0, "magnetic_order": "ferrimagnetic"}, "notes_on_the_results": {"notes": ["The mean plasma frequency is 0.38 eV for the majority spin and 0.01 eV for the minority spin, which add in squares. In these sums the two spins have 0.22 and 0.00 states per eV and atom. With one relaxation time, the current's spin polarisation is 100%, in favour of the majority spin.", "The remaining notes are on the crystal's structure and ground state.", "The ground state's moments on uranium are the spins alone, without the orbital moments that spin–orbit coupling brings. The real moments on uranium, and their order, may be quite different, and in many such metals they vanish.", "Spin–orbit coupling takes the ground state's density of states at the Fermi level from 0.37 to 0.53 per eV per atom. So large a change may come from a sharp peak, and is then unreliable."]}, "run_times": {"this_property": ["r²SCAN single point with band energies, 19 runs (20 atoms, 6×6×6 k-mesh, spin-polarised): from 41 s (bands at 16 k-points) to 4.1 min (bands at 315 k-points) on 16 vCPUs (AMD EPYC), summing to 50 min.", "BoltzTraP2, band interpolation and Boltzmann transport, 6 runs (20 atoms, 26 bands): from 4 s (70 irreducible k-points) to 28 s (946 irreducible k-points) on 4 vCPUs (Intel Xeon), summing to 62 s.", "Together these used 13 vCPU-hours."]}}